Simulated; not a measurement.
{"formula": "AgNiAuO4", "space_group": "Imma", "property": "phonon spectrum", "method": {"name": "harmonic phonons by finite displacements in r²SCAN+U", "program": "The DFT code for the forces and phonopy 4.13 for the interpolation, with our own scripts for the force constants and sums", "known_error": "In our tests on crystals that r²SCAN makes magnetic metals, the highest optical frequency at Γ, without any longitudinal shift, was typically 4% from the measured one and at worst 19% (12 crystals), but it gave a stable ferromagnet (hcp Co) a large imaginary mode in two programs."}, "notes": ["The force constants are from frozen waves at 5 distinct wavevectors, on a superlattice that is at least 12 Å across.", "The electrons are smeared by 0.15 eV, which weakens any anomaly that comes from the Fermi surface.", "The sums over the modes are given whether or not the crystal survives to each temperature, and leave out anharmonicity, thermal expansion, the electrons' part and the spins' part.", "The k-points can move a metal's low modes far: in our tests a denser mesh raised one by half in one metal, and made a large imaginary one real in another.", "An instability that the Fermi surface causes between the calculated wavevectors could be missed, as could a weak one to a uniform strain.", "The Debye temperature is that of a Debye spectrum with the same mean frequency, and can lie far from the usual one, which rests on the sound waves.", "The dispersion's lines are in the reciprocal axes of the conventional cell, and run from Γ up to the wave that doubles the primitive cell. A point with * is interpolated, which is least sure for the lowest branches, and can make a real mode imaginary.", "Wavevectors q are in the reciprocal axes of the conventional cell.", "The values leave out spin–orbit coupling.", "The remaining notes are on the crystal's structure and ground state.", "r²SCAN+U can choose the wrong magnetic order, or give one to a crystal that really has none."], "caution": "Some of these results are doubtful; see the notes after them.", "values": {"has_imaginary_modes": false, "highest_frequency_cm-1": 581, "optical_frequencies_at_gamma_cm-1": [75, 94, 99, 101, 105, 109, 123, 127, 142, 177, 201, 224, 234, 234, 250, 262, 295, 299, 309, 317, 346, 365, 373, 387, 411, 439, 445, 455, 457, 465, 474, 483, 516, 520, 520, 534, 554, 568, 581], "frequencies_at_zone_boundary_cm-1": {"q = (1/2, 0, 1/2)": [33, 45, 79, 80, 81, 90, 108, 114, 118, 128, 152, 169, 185, 204, 221, 227, 238, 264, 270, 282, 296, 313, 336, 350, 365, 383, 394, 397, 397, 423, 437, 468, 468, 479, 491, 495, 519, 522, 538, 547, 560, 571], "q = (0, 1/2, 1/2)": [35, 38, 47, 67, 97, 101, 104, 105, 119, 123, 137, 140, 150, 200, 206, 229, 229, 236, 303, 316, 332, 334, 336, 365, 375, 378, 394, 408, 409, 424, 439, 446, 462, 476, 482, 495, 506, 520, 520, 546, 571, 576], "q = (0, 0, 1)": [40, 63, 70, 71, 95, 100, 110, 122, 126, 130, 140, 156, 188, 201, 213, 214, 227, 278, 288, 289, 294, 308, 356, 363, 365, 375, 386, 409, 416, 419, 437, 450, 470, 473, 477, 509, 516, 524, 540, 542, 547, 564], "q = (1/2, 1/2, 0)": [49, 49, 69, 69, 97, 97, 112, 112, 128, 128, 140, 140, 181, 181, 210, 210, 250, 250, 281, 281, 333, 333, 368, 368, 383, 383, 391, 391, 411, 411, 439, 439, 477, 477, 489, 489, 513, 513, 530, 530, 569, 569]}, "dispersion_cm-1": {"(ζ, 0, 0)": {"ζ = 0": [0, 0, 0, 75, 94, 99, 101, 105, 109, 123, 127, 142, 177, 201, 224, 234, 234, 250, 262, 295, 299, 309, 317, 346, 365, 373, 387, 411, 439, 445, 455, 457, 465, 474, 483, 516, 520, 520, 534, 554, 568, 581], "ζ = 1/2*": [47, 48, 68, 78, 86, 93, 114, 114, 116, 130, 136, 170, 179, 215, 216, 230, 247, 251, 271, 284, 295, 324, 325, 349, 373, 383, 392, 394, 396, 425, 438, 468, 469, 478, 489, 496, 523, 523, 541, 545, 557, 569], "ζ = 1": [40, 63, 70, 71, 95, 100, 110, 122, 126, 130, 140, 156, 188, 201, 213, 214, 227, 278, 288, 289, 294, 308, 356, 363, 365, 375, 386, 409, 416, 419, 437, 450, 470, 473, 477, 509, 516, 524, 540, 542, 547, 564]}, "(0, ζ, 0)": {"ζ = 0": [0, 0, 0, 75, 94, 99, 101, 105, 109, 123, 127, 142, 177, 201, 224, 234, 234, 250, 262, 295, 299, 309, 317, 346, 365, 373, 387, 411, 439, 445, 455, 457, 465, 474, 483, 516, 520, 520, 534, 554, 568, 581], "ζ = 1/2*": [48, 51, 56, 78, 85, 102, 103, 111, 112, 120, 125, 136, 147, 207, 214, 221, 233, 237, 301, 314, 331, 335, 337, 362, 372, 384, 400, 406, 408, 429, 437, 441, 463, 478, 479, 497, 502, 514, 540, 542, 568, 574], "ζ = 1": [40, 63, 70, 71, 95, 100, 110, 122, 126, 130, 140, 156, 188, 201, 213, 214, 227, 278, 288, 289, 294, 308, 356, 363, 365, 375, 386, 409, 416, 419, 437, 450, 470, 473, 477, 509, 516, 524, 540, 542, 547, 564]}, "(0, 0, ζ)": {"ζ = 0": [0, 0, 0, 75, 94, 99, 101, 105, 109, 123, 127, 142, 177, 201, 224, 234, 234, 250, 262, 295, 299, 309, 317, 346, 365, 373, 387, 411, 439, 445, 455, 457, 465, 474, 483, 516, 520, 520, 534, 554, 568, 581], "ζ = 1/2*": [23, 43, 74, 76, 87, 95, 106, 107, 116, 126, 133, 137, 197, 211, 218, 232, 233, 233, 277, 301, 303, 308, 321, 357, 368, 371, 397, 403, 429, 433, 450, 453, 468, 472, 480, 508, 518, 519, 536, 550, 559, 574], "ζ = 1": [40, 63, 70, 71, 95, 100, 110, 122, 126, 130, 140, 156, 188, 201, 213, 214, 227, 278, 288, 289, 294, 308, 356, 363, 365, 375, 386, 409, 416, 419, 437, 450, 470, 473, 477, 509, 516, 524, 540, 542, 547, 564]}}, "density_of_states": {"bin_width_cm-1": 40, "percent_of_modes": [2, 8, 11, 8, 4, 8, 3, 7, 6, 8, 8, 8, 9, 6, 4]}, "mean_frequency_cm-1": 305, "mean_frequency_by_element_cm-1": {"Ag": 98, "Ni": 229, "Au": 179, "O": 407}, "debye_temperature_of_the_mean_frequency_K": 586, "widest_gap_cm-1": 0, "zero_point_energy_meV_per_atom": 56.8, "vibrational_free_energy_meV_per_atom": {"50 K": 56, "100 K": 54, "200 K": 42, "298 K": 22, "600 K": -77, "1000 K": -266}, "vibrational_entropy_J_per_K_mol_atoms": {"50 K": 2.5, "100 K": 7.0, "200 K": 15.9, "298 K": 23.3, "600 K": 38.8, "1000 K": 51.1}, "isochoric_heat_capacity_J_per_K_mol_atoms": {"50 K": 4.3, "100 K": 9.2, "200 K": 16.6, "298 K": 20.3, "600 K": 23.6, "1000 K": 24.4}, "isochoric_specific_heat_at_298_K_J_per_g_K": 0.332, "mean_on_site_force_constant_N_per_m": {"Ag": 81, "Ni": 209, "Au": 579, "O": 170}, "rms_displacement_along_one_axis_at_298_K_Å": {"Ag": 0.116, "Ni": 0.083, "Au": 0.077, "O": 0.097}, "rms_displacement_along_one_axis_at_0_K_Å": {"Ag": 0.044, "Ni": 0.04, "Au": 0.028, "O": 0.057}, "rms_displacement_by_axis_at_298_K_Å": {"Ag": {"a": 0.132, "b": 0.101, "c": 0.114}, "Ni": {"a": 0.081, "b": 0.081, "c": 0.085}, "Au": {"a": 0.08, "b": 0.072, "c": 0.078}, "O": {"a": 0.098, "b": 0.097, "c": 0.097}}}, "structure": {"cell": {"a": 6.031, "b": 6.475, "c": 8.878}, "sites": [["Ag", "4e", 0, 0.25, 0.6519], ["Ni", "4c", 0.25, 0.25, 0.25], ["Au", "4a", 0, 0, 0], ["O", "8h", 0, 0.044, 0.2255], ["O", "8i", 0.214, 0.25, 0.008]], "relaxed_in": "r²SCAN+U (U = 2.4 eV on Ni)", "starting_structure": "a calculated one from the Alexandria database"}, "ground_state": {"method": "r²SCAN+U", "program": "dft", "energy_above_hull_meV_per_atom": 120, "magnetic_order": "ferromagnetic", "kind_of_order_is_decided_in_this_method": false}, "notes_on_the_results": {"notes": ["The zone's boundary is listed only where a wave doubles the cell. The softest mode there has 47% of its kinetic energy on Au, 34% on Ag and 13% on O. Ag moves furthest.", "The spectrum has no gap wider than 6 cm⁻¹.", "It's calculated as a metal, without LO–TO splitting, so if the real crystal has a gap, the top of each band of modes may be too low.", "The forces are those of its calculated ferromagnetic order at 0 K.", "The remaining notes are on the crystal's structure and ground state.", "The magnetic order is undecided, since the lowest states are too close to rank with confidence.", "The crystal comes out as a metal with its U, which suits insulators: a U favours moments, and an order of charges or orbitals that would open a gap can be missed."]}, "run_times": {"this_property": ["r²SCAN+U single point, 65 runs (spin-polarised): from 16 s (14 atoms, 6×6×6 k-mesh) to 2.6 min (28 atoms, 108 k-points) on 16 vCPUs, summing to 94 min.", "phonopy, phonon spectrum and thermal properties from given force constants (14 atoms): 3 s on 4 vCPUs (AMD EPYC).", "phonopy, phonon density of states from given force constants (14 atoms): 3 s on 4 vCPUs (AMD EPYC).", "phonopy, phonon dispersion from given force constants (14 atoms): 3 s on 4 vCPUs (AMD EPYC).", "Together these used 25 vCPU-hours."]}}